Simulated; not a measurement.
{"series": "Loss of Me from GeMeₙF₄₋ₙ as a radical, in the gas", "what_changes": "the number of Me ligands, n", "about": "These values are gathered from the members' own records, and the series may have further members that aren't given here. A pair of members is compared in the methods that have both. The methods disagree on it if two put it in opposite orders, each by more than any stated margin, and it's otherwise too close to tell if one is within that margin. Signs are counted likewise. A percentage is null where the mean size is within the margin. Agreement between methods doesn't show that they're right.", "quantities": [{"quantity": "the reaction's enthalpy at 298 K, in kJ/mol", "methods_and_checks": ["Single points, in Gaussian bases, on PBE0-D3(BJ) structures, with shared vibrational and spin–orbit terms. CCSD(T) is in a triple-zeta basis, with MP2's correction to quadruple zeta. A member may never have been made. The check that follows covers only the members that are marked as within it. On 36 measured main-group bond enthalpies (nearly all to H, halogens or alkyls, and none of them to Ga or In), ωB97M-V is off by a mean of 10 kJ/mol (3.1%), and passes the marks that were set beforehand."], "members": [{"member": "GeMeF3", "note": "It's within the check.", "ωB97M-V": 357.8, "PBE0-D3(BJ)": 351.5, "r²SCAN-D4": 333.5, "ωB97M(2)": 365.7, "CCSD(T)": 370.2}, {"member": "GeMe2F2", "note": "It's within the check.", "ωB97M-V": 342.2, "PBE0-D3(BJ)": 335.2, "r²SCAN-D4": 317.1, "ωB97M(2)": 350.6, "CCSD(T)": 351.3}, {"member": "GeMe3F", "note": "It's within the check.", "ωB97M-V": 340.3, "PBE0-D3(BJ)": 332.5, "r²SCAN-D4": 315.2, "ωB97M(2)": 348.0, "CCSD(T)": 346.0}, {"member": "GeMe4", "note": "It's within the check.", "ωB97M-V": 337.6, "PBE0-D3(BJ)": 328.8, "r²SCAN-D4": 312.0, "ωB97M(2)": 344.4, "CCSD(T)": 340.0}], "agreement": {"margin": 4.0, "all methods": {"on_each_member's_sign": {"agree": 4, "disagree": 0}, "on_each_pair's_order": {"agree": 4, "disagree": 0, "too_close_to_tell": 2}}, "PBE0-D3(BJ) against ωB97M-V": {"on_each_member's_sign": {"agree": 4, "disagree": 0}, "on_each_pair's_order": {"agree": 4, "disagree": 0, "too_close_to_tell": 2}, "mean_difference": -7.48, "mean_absolute_difference_as_percent_of_the_mean_size": 2.2, "mean_absolute_difference_in_changes_between_members_as_percent_of_their_mean_size": 13.3}, "r²SCAN-D4 against ωB97M-V": {"on_each_member's_sign": {"agree": 4, "disagree": 0}, "on_each_pair's_order": {"agree": 4, "disagree": 0, "too_close_to_tell": 2}, "mean_difference": -25.0, "mean_absolute_difference_as_percent_of_the_mean_size": 7.3, "mean_absolute_difference_in_changes_between_members_as_percent_of_their_mean_size": 6.2}, "ωB97M(2) against ωB97M-V": {"on_each_member's_sign": {"agree": 4, "disagree": 0}, "on_each_pair's_order": {"agree": 4, "disagree": 0, "too_close_to_tell": 2}, "mean_difference": 7.7, "mean_absolute_difference_as_percent_of_the_mean_size": 2.2, "mean_absolute_difference_in_changes_between_members_as_percent_of_their_mean_size": 8.0}, "CCSD(T) against ωB97M-V": {"on_each_member's_sign": {"agree": 4, "disagree": 0}, "on_each_pair's_order": {"agree": 4, "disagree": 0, "too_close_to_tell": 2}, "mean_difference": 7.4, "mean_absolute_difference_as_percent_of_the_mean_size": 2.1, "mean_absolute_difference_in_changes_between_members_as_percent_of_their_mean_size": 53.4}}}, {"quantity": "the length of the bond that breaks, in Å", "methods_and_checks": ["Relaxed in PBE0-D3(BJ), in the DFT code. On 33 measured gas-phase bond lengths, PBE0-D3(BJ) is off by a mean of 0.009 Å (0.5%), and passes the marks that were set beforehand."], "members": [{"member": "GeMeF3", "PBE0-D3(BJ)": 1.904}, {"member": "GeMe2F2", "PBE0-D3(BJ)": 1.919}, {"member": "GeMe3F", "PBE0-D3(BJ)": 1.936}, {"member": "GeMe4", "PBE0-D3(BJ)": 1.952}]}]}